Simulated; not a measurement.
{"property": "capture of carriers at a defect's level", "host": "α-Al₂O₃", "formula": "Al2O3", "space_group": "R-3c", "defect": "an interstitial N", "symbol": "N_i", "level": "(0/-1)", "series": ["Capture at the levels of N_i in α-Al₂O₃", "Capture at the (0/-1) level of N_i in α-Al₂O₃, alone and with a neighbouring defect", "Capture at the (0/-1) level of interstitials in α-Al₂O₃", "Capture at the (0/-1) level of interstitial N, in several hosts"], "method": "Every value is calculated by DFT, and not measured, in our plane-wave PAW DFT code. Each is under its method's name: the screened hybrid HSE06; DD-r²SCAN, which is r²SCAN with a share of 1/ε∞ = 0.322 of unscreened exact exchange; the middle-range hybrid HISS; or plain r²SCAN, whose gap is too narrow. The cell has 190 sites, on r²SCAN's lattice, with one mean-value k-point and smooth cutoffs centred on 510 eV (HSE06 and HISS) and 540 eV (DD-r²SCAN and r²SCAN). Each charge's start came from a search of many sites, shapes and spins in r²SCAN and HSE06. HSE06 relaxed those starts. To find two states that a downhill path joins, one charge's structure is then given the other charge and relaxed. Each method relaxed both states at those spins, and followed each along the line through the minima, with closed shells kept unpolarised. Lower electronic states were searched for at both minima's structures, and not at the other points. The points take a looser SCF tolerance than the default, which moved a test's energy by under 0.2 meV. Where the carrier leaves its orbital on the defect, the difference of the two curves is extended as a straight line. Levels have Kumagai and Oba's correction (Phys. Rev. B 89, 195205), and count from that method's own band edges. The ions beyond the cell are added, as a second vibration that a point charge displaces, to the relaxation energies, Huang–Rhys factors, light, barriers and cross-sections. Cross-sections follow Alkauskas, Yan and Van de Walle (Phys. Rev. B 90, 075202), on each method's anharmonic curves. All take HSE06's electron–phonon coupling with the bands within 26 meV of the edge, uncorrected for the cell's charge, and a point charge's Sommerfeld factor at HSE06's harmonic mean mass. That analysis is by our own code. There is no spin–orbit coupling, dispersion term, vibrational entropy or narrowing of the gap by vibrations.", "lab_check": {"result": "This kind missed most of the marks that were set before it was compared with measurements. Only its levels passed. The figures are HSE06's, mostly for Si, Ge and GaN, and no gate oxide or silicon nitride was checked.", "levels": "Passed in HSE06 and DD-r²SCAN, and missed in the other two. 55 of 57 were found, and missed by 0.13 eV on average (10% of the gap), and by up to 0.67. DD-r²SCAN's missed by 0.13, HISS's by 0.18 and r²SCAN's by 0.28. Differences within a host missed by 0.14 eV, which is 90% of their mean size, though those over 0.2 eV had the right sign in 93% of pairs. The only three in oxides (Ga₂O₃ and ZnO) were all about 0.4 eV too shallow (34 to 71% of their depth). HSE06's gaps of GaN and AlN are 8% too narrow, and the other hybrids' 5 to 16% too wide. Oxides' gaps may be further off.", "relaxation_energies": "Missed. 20 were too large by 0.17 eV on average (53% of the measured mean), as an offset and not a factor, and the other hybrids' were larger still. In GaN about 0.07 eV of that comes from how the measured ones are defined. Changes within a host were good to 28%, and those over 0.1 eV had the right sign in 96% of pairs. Ten phonon energies were 37% too low, largely as they leave out the ions beyond the cell.", "light": "Missed. All 16 energies were too low, by 0.45 eV on average (17%; DD-r²SCAN's missed by 12% and HISS's by 11%) and by up to 1.3 in ZnO, though changes over 0.2 eV within a host all had the right sign. Ten widths in GaN were within 11% on average, but their order was unreliable.", "cross_sections": "Missed badly. 30 of 44 got a value. The 16 that release under three times their relaxation energy were off by a median factor of 10, and by up to 10⁵. The other 14 were off by a median factor of about 6,000, and by up to 10¹⁰ or more, nearly all too low, as were all 7 at attractive centres.", "barriers": "Missed. The cross-sections' own had a value for only 11, which missed by 0.02 eV on average, or as much as their size. Of the 16 classical barriers on the curves, 8 were under 0.1 eV, and the rest were 0.12 to 2.3 eV. So a high barrier or a small cross-section here doesn't show that the real capture is slow."}, "known_error": "A random sample, of 69 levels of 25 defects, was repeated in HSE06 in a cell about twice as large, at one k-point. In gaps over 2 eV the levels moved by 0.3% of the gap on average, the relaxation energies by 1.5% of their mean and the barriers by 5% of theirs. In narrower gaps those were 1.3%, 7% and 27%, the last mostly in a few cases. Cross-sections typically moved under twofold, but at worst by over 10⁵ (in Ge). By the later, fuller set of those repeats, about one in nine distances between the minima, and one in seven Huang–Rhys factors, moved by 10% or more. Searching 26 crossings in all coordinates changed their barriers by about 20% of their mean, and lowered 5 by over 0.1 eV. In a small cell, VASP's HSE06 repeated 172 sums of the two relaxation energies to 0.3% of their mean in the wider gaps, and to 0.5% in the narrower. In one more it ended in another electronic state, and was 55% higher. A barrier that rests on an extended curve is rough. Searching 47 defects again, with three times the random moves, found a state that was over 0.1 eV lower at 5 of their 154 stable charges (3%), all in oxides.", "definitions": "Q is the mass-weighted distance along the straight line from the higher charge's minimum (x = 0) to the lower's (x = 1). A charge's relaxation energy is its energy at the other's structure above its own minimum. Its phonon energy is from the cell's curvature along Q about that minimum, and its Huang–Rhys factor counts the phonons in its relaxation. A barrier on the curves is the least classical energy at which the two states meet, with the carrier at its band's edge. Tunnelling or a crossing off the line can make a real activation energy far lower, and a repulsive centre's field adds to it. Marcus's is (released − λ)²/4λ, for the mean relaxation energy λ, where the two are within twofold. A capture is inverted if it releases more than the final charge's relaxation energy. Light's energies are vertical ones, between the level and that band's edge. They're given where they lie in the gap and both charges keep the carrier on the defect, and don't show that it glows. A width is at half height, for a Gaussian. It takes one vibration along the line for all those in the cell, and so is narrower than they would give wherever soft and stiff ones both take part. A cross-section is for direct capture by many phonons alone, into one final structure, and is the coefficient over √(3kT/m), with the density-of-states mass. It leaves out capture through excited or hydrogen-like states, other vibrations, Auger capture and light, so a real one can be far larger. The carrier is taken to be in its band, though many oxides trap holes by themselves. A host's atom between the sites, with an empty site beside it, has sometimes just swung aside by about 1 Å, with its bonds whole. A small v is a vacancy.", "notes_with_values_in_HSE06_unless_they_name_another_method": ["Some of these results are doubtful; see the notes after them."], "band_gap_eV": {"HSE06": 8.11, "DD-r²SCAN": 10.15, "HISS": 9.45, "r²SCAN": 7.15}, "level_above_valence_band_eV": {"HSE06": 3.93, "DD-r²SCAN": 5.02, "HISS": 4.53, "r²SCAN": 3.19}, "distance_between_the_minima_u½Å": {"HSE06": 1.67, "DD-r²SCAN": 1.62, "HISS": 1.61, "r²SCAN": 1.63}, "longest_move_of_an_atom_Å": {"HSE06": 0.24, "DD-r²SCAN": 0.22, "HISS": 0.21, "r²SCAN": 0.24}, "part_of_each_relaxation_energy_from_ions_beyond_the_cell_eV": 0.39, "states": [{"charge": 0, "net_spin_μB": 1, "structure_in_HSE06": "One N lies 0.36 Å from a 4-fold site of O, with 1 O at 1.30 Å and 3 Al at 1.87 to 2.04 Å. Of the host's other atoms, these have drawn apart: O–Al from 1.97 to 2.73 Å.", "relaxation_energy_eV": {"HSE06": 1.62, "DD-r²SCAN": 1.72, "HISS": 1.72, "r²SCAN": 1.52}, "phonon_energy_meV": {"HSE06": 62, "DD-r²SCAN": 66, "HISS": 66, "r²SCAN": 61}, "Huang_Rhys_factor": {"HSE06": 24.0, "DD-r²SCAN": 24.0, "HISS": 24.0, "r²SCAN": 22.0}}, {"charge": -1, "net_spin_μB": 0, "relaxation_energy_eV": {"HSE06": 1.62, "DD-r²SCAN": 1.75, "HISS": 1.75, "r²SCAN": 1.56}, "phonon_energy_meV": {"HSE06": 61, "DD-r²SCAN": 66, "HISS": 67, "r²SCAN": 61}, "Huang_Rhys_factor": {"HSE06": 24.0, "DD-r²SCAN": 24.0, "HISS": 24.0, "r²SCAN": 23.0}}], "electron_capture": {"reaction": "N_i(0) + e⁻ → N_i(-1)", "centre": "neutral", "energy_released_eV": {"HSE06": 4.18, "DD-r²SCAN": 5.13, "HISS": 4.92, "r²SCAN": 3.96}, "Marcus's_barrier_eV": {"HSE06": 1.01, "DD-r²SCAN": 1.66, "HISS": 1.45, "r²SCAN": 0.95}, "emitted_light_eV": {"HSE06": 2.56, "DD-r²SCAN": 3.38, "HISS": 3.16, "r²SCAN": 2.4}, "its_width_at_0_K_eV": {"HSE06": 0.8, "DD-r²SCAN": 0.85, "HISS": 0.85, "r²SCAN": 0.79}, "absorbed_light_that_frees_the_carrier_eV": {"HSE06": 5.8, "DD-r²SCAN": 6.85, "HISS": 6.64, "r²SCAN": 5.48}, "direct_multiphonon_cross_section_at_300_K_cm²": {"HSE06": 1.9e-23, "DD-r²SCAN": "under 1e-24", "HISS": "under 1e-24", "r²SCAN": 1.1e-22}, "in_HSE06": {"coupling_eV_per_u½Å": 0.018, "coupling_taken_at": "N_i(-1)", "Sommerfeld_factor_at_300_K": 1.0, "coefficient_at_300_K_cm³_per_s": 3.6e-16, "cross_section_cm²": {"150 K": 8.4e-24, "450 K": 9.8e-23}, "its_activation_energy_near_300_K_eV": 0.07}}, "hole_capture": {"reaction": "N_i(-1) + h⁺ → N_i(0)", "centre": "attractive", "energy_released_eV": {"HSE06": 3.93, "DD-r²SCAN": 5.02, "HISS": 4.53, "r²SCAN": 3.19}, "barrier_rests_on_an_extended_curve_in": "DD-r²SCAN and HISS", "Marcus's_barrier_eV": {"HSE06": 0.83, "DD-r²SCAN": 1.55, "HISS": 1.12, "r²SCAN": 0.44}, "emitted_light_eV": {"HSE06": 2.31, "DD-r²SCAN": 3.3, "HISS": 2.81, "r²SCAN": 1.67}, "its_width_at_0_K_eV": {"HSE06": 0.79, "DD-r²SCAN": 0.83, "HISS": 0.83, "r²SCAN": 0.76}, "absorbed_light_that_frees_the_carrier_eV": {"HSE06": 5.55, "DD-r²SCAN": 6.77, "HISS": 6.28, "r²SCAN": 4.75}, "doubts_on_the_cross_section": "An attractive centre often captures much faster through its hydrogen-like states.", "direct_multiphonon_cross_section_at_300_K_cm²": {"HSE06": 7.9e-21, "DD-r²SCAN": "under 1e-24", "HISS": 4.2e-23, "r²SCAN": 3e-18}, "in_HSE06": {"coupling_eV_per_u½Å": 0.017, "coupling_taken_at": "N_i(0)", "Sommerfeld_factor_at_300_K": 15.0, "coefficient_at_300_K_cm³_per_s": 6.3e-14, "cross_section_cm²": {"150 K": 5.7e-21, "450 K": 2.6e-20}, "its_activation_energy_near_300_K_eV": 0.05}}, "agreement_between_methods": {"the_level_lies": {"in the gap's lower half": "HSE06, DD-r²SCAN, HISS and r²SCAN"}, "the_lower_barrier_on_the_curves_is": {"the hole's": "HSE06, HISS and r²SCAN", "the electron's": "DD-r²SCAN"}, "the_electron's_capture_is": {"inverted": "HSE06, DD-r²SCAN, HISS and r²SCAN"}, "the_hole's_capture_is": {"inverted": "HSE06, DD-r²SCAN, HISS and r²SCAN"}, "range_of_λ_among_the_hybrids_as_percent_of_its_mean": 7}, "atoms_in_HSE06": {"orbital_that_takes_the_carrier": "By Löwdin's projections at x = 0.5 and one k-point, which can make like atoms differ, it has 43% on N1 (mostly p) and 37% on O1 (mostly p), and 0% on the half of the atoms that is furthest from the defect.", "bonds_and_near_distances_that_change_most_Å_from_0_to_-1": ["Al3–N1 2.036 → 1.878", "O1–N1 1.304 → 1.417", "Al5–O4 1.945 → 1.869", "Al4–O6 1.985 → 2.050", "Al1–O3 1.997 → 2.062", "Al6–O5 1.906 → 1.843"], "columns": "atom | place at x = 0, in Å from the defect's middle | move to x = 1, in Å | moments at x = 0 and 1, in μB | Bader charges likewise", "nearest_atoms": ["N1 | 0.00 0.00 0.00 | -0.05 -0.03 -0.09 | 0.42 0.00 | -0.94 -1.43", "O1 | 0.65 -1.06 -0.39 | -0.12 -0.20 -0.09 | 0.35 0.00 | -0.85 -1.09", "Al1 | 1.07 1.19 -0.98 | -0.01 -0.05 0.06 | 0.02 0.00 | 2.58 2.57", "Al2 | -1.34 -0.34 1.33 | 0.03 0.00 -0.07 | 0.01 0.00 | 2.58 2.57", "O2 | -2.14 0.98 -0.06 | -0.05 0.04 0.02 | 0.03 0.00 | -1.70 -1.72", "O3 | -0.43 1.07 -2.29 | -0.01 0.03 -0.04 | 0.01 0.00 | -1.72 -1.73", "O4 | -0.65 -1.80 -2.24 | -0.07 -0.01 -0.08 | 0.01 0.00 | -1.71 -1.72", "O5 | 0.32 -3.36 0.02 | 0.00 -0.08 0.02 | 0.00 0.00 | -1.72 -1.72", "Al4 | 1.03 -1.69 -3.03 | -0.03 0.01 0.07 | 0.00 0.00 | 2.59 2.59", "Al5 | -1.34 -3.08 -3.53 | -0.01 0.00 -0.01 | 0.00 0.00 | 2.59 2.59", "Al6 | 1.03 -4.59 1.29 | 0.01 0.01 0.01 | 0.00 0.00 | 2.59 2.59", "O6 | 2.49 -1.71 -4.38 | 0.00 0.00 0.01 | 0.00 0.00 | -1.72 -1.72"]}, "curves_in_HSE06": {"columns": "x | Q in u½Å | the cell's energy in eV above its own minimum, of N_i(0) | of N_i(-1). Brackets mark a point that the curve leaves out, as one charge's electrons are changing their state there or before it, and a dash one that wasn't obtained.", "points": ["-1.04 | -1.74 | 1.400 | 5.041", "-0.68 | -1.14 | 0.602 | 3.447", "-0.33 | -0.56 | 0.142 | 2.171", "0.00 | 0.00 | 0.000 | 1.223", "0.25 | 0.42 | 0.079 | 0.689", "0.50 | 0.84 | 0.313 | 0.307", "0.75 | 1.25 | 0.698 | 0.077", "1.00 | 1.67 | 1.228 | 0.000", "1.34 | 2.24 | 2.161 | 0.141", "1.70 | 2.83 | 3.391 | 0.603", "2.06 | 3.44 | (4.742) | 1.406", "2.43 | 4.06 | – | 2.610"]}, "host_crystal": {"primitive_cell_Å": ["-4.7596 0.0000 0.0000", "2.3798 -4.1219 0.0000", "-2.3798 1.3740 4.3321"], "supercell_matrix": [[-2, -3, -1], [0, 2, -1], [3, 0, -1]], "nearest_image_Å": 12.7, "means_over_directions_in_r²SCAN": {"optical_permittivity": 3.1, "static_permittivity": 10.1, "mean_longitudinal_optical_phonon_meV": 108}, "masses_of_one_band_and_valley_in_HSE06": {"electron": {"density_of_states": 0.38, "harmonic_mean": 0.38}, "hole": {"density_of_states": 2.1, "harmonic_mean": 0.9}}}, "notes_on_the_results": {"notes_with_values_in_HSE06_unless_they_name_another_method": ["This N_i(-1) lies 0.05 eV above the lowest that was found at that charge. The level between the two charges' lowest states is at 3.88 eV from the valence band's edge."]}, "run_times": ["HSE06 relaxation and search for lower electronic states in our DFT code, 3 runs (191 atoms): 18 to 23 s each on one H100.", "HSE06 in our DFT code: both charges' relaxations, the points of both curves, and the searches for lower electronic states (191 atoms): 150 s on one H100.", "HSE06 relaxation of the perfect supercell, and band edges in the primitive cell, in our DFT code (190 atoms): 22 s on one H200.", "HSE06 electron–phonon couplings with the band edges in our DFT code (191 atoms): 111 s on one H100.", "DD-r²SCAN in our DFT code: both charges' relaxations, the points of both curves, and the searches for lower electronic states (191 atoms): 211 s on one H100.", "DD-r²SCAN relaxation of the perfect supercell, and band edges in the primitive cell, in our DFT code (190 atoms): 14 s on one H200.", "HISS in our DFT code: both charges' relaxations, the points of both curves, and the searches for lower electronic states (191 atoms): 208 s on one H100.", "HISS relaxation of the perfect supercell, and band edges in the primitive cell, in our DFT code (190 atoms): 28 s on one H200.", "r²SCAN in our DFT code: both charges' relaxations, the points of both curves, and the searches for lower electronic states (191 atoms): 554 s on 32 vCPUs (AMD EPYC 9755).", "r²SCAN relaxation of the perfect supercell, and band edges in the primitive cell, in our DFT code (190 atoms): 12 s on 32 vCPUs (AMD EPYC)."]}